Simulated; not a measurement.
{"material": "A free film of monoclinic (P2₁/c) HfO2 with (010) faces, 6 layers of cations thick, at its crystal's own lattice, with 1 × (O replaced by 2 Cl) on each face of the cell", "series": ["A free film of monoclinic (P2₁/c) HfO2 with (010) faces, 6 layers of cations thick, at its crystal's own lattice, with both faces ended alike. What changes is the ending.", "A free film of HfO2 with faces that come from the fluorite cube's {100}, 6 layers of cations thick, at its crystal's own lattice, with 1 × (O replaced by 2 Cl) on each face of the cell. What changes is the phase and its face.", "A free film of a compound in the phase monoclinic (P2₁/c) with (010) faces, 6 layers of cations thick, at its crystal's own lattice, with 1 × (O replaced by 2 Cl) on each face of the cell. What changes is the compound."], "method": "Plane-wave PAW DFT in VASP 6.6.1, with static nuclei and a 600 eV cutoff, on a neutral periodic film of Hf12O22Cl4 with 14 Å of vacuum and a dipole correction. It was cut from the crystal's r²SCAN+rVV10 structure (indexed on a cell of 5.087, 5.183 and 5.249 Å at 90.0°, 99.3° and 90.0°), with a face of 5.087 × 5.249 Å at 80.7°. Energies are on a 2×2 k-mesh that is shifted off Γ. Levels are on a 2×2 one with Γ, which can miss a band's edge, and so are HSE06's energies, as differences from r²SCAN+rVV10's. One-shot HSE06 is HSE06's energy and levels on r²SCAN+rVV10's orbitals, without self-consistency. There is no vibrational energy, substrate or electrode. The learned potential PET-MAD, with an electrostatic term of ours, relaxed 604 arrangements of a face on 2 cuts of the crystal, with the inside held, and then 52 whole films. It also relaxed 5 starts made from the forms that like films take at another thickness or strain, in a smaller cell or in a like compound. With steps from PET-MAD, r²SCAN+rVV10 relaxed 6 structures, and this is the lowest that keeps the phase. The others ended +1.70, +1.70, +1.71, +1.72 and +1.76 eV from it. No larger cell was searched, and no other phase unless this film or a like one fell into it. Every atom was free, with no symmetry. The other functionals' values are single points on that structure and on its crystal's. By our own marks, a film keeps its phase if at most a twentieth of its middle layers' bonds break, as few are new, and as vectors they lie within 0.42 Å of the crystal's on average. A bond that moves by over 1.2 Å counts as broken.", "known_errors": ["We have no measured energy for this sort of ending.", "The crystals' ionisation energies in HSE06, one-shot or self-consistent, against 9 from photoemission on oxides and GaN: 7% off on average (our mark is 10%), and 3 are too large in size; the changes between them are 71% off (mark 50%), and 24 of 27 go the right way. This missed our marks.", "A search with twice the effort, from another seed, found a lower form, by over 0.02 J/m², in 3 of 34 films with an ending or moved ions that keep their phase. The largest gain was 0.09 J/m², or 8% of their mean surface energy.", "The records give the forms so found, but a film with no such start may have missed as much.", "In PBEsol, Quantum ESPRESSO's energies for each area differ from VASP's by 1.1% on average, in 82 of our bare films.", "On average over the 348 of our bare HfO2 films that had both, one-shot HSE06 differs from self-consistent HSE06 by 0.3% in the energy for each area, +0.05 eV (+0.6%) in the ionisation energy and +0.13 eV (+2.5%) in the gap.", "Another code, our DFT code, with its own PAW files, puts the polar, antipolar and tetragonal crystals' r²SCAN+rVV10 energies over the monoclinic's within 2.1 meV per cation of VASP's, and within 3.5%."], "thickness_at_the_crystal's_density_nm": 1.55, "r²SCAN+rVV10_phase": "Of the 50 bonds that its middle has as cut, it has broken 0, and it has made 0 new. As vectors they lie 0.03 Å from the crystal's. The coordination there is 6.8. So it keeps its phase.", "energies": {"about": "The film's energy over that of its crystal and the gases, for the area of its two faces, so it's their mean. The cell takes up 4 HCl and gives off 2 H2O, as free molecules at 0 K.", "surface_energy_J_per_m2": {"r²SCAN+rVV10": 0.86, "r²SCAN": 0.725, "PBEsol": 0.664, "LDA": 0.774, "one-shot HSE06": 0.592, "HSE06": 0.586, "spread_as_percent_of_the_main_value": 32}, "the_compound's_usual_phase": "monoclinic (P2₁/c)", "the_film's_energy_over_that_phase's_crystal_and_the_gases_meV_per_cation": {"r²SCAN+rVV10": 235.7, "r²SCAN": 198.6, "PBEsol": 182.1, "LDA": 212.1, "one-shot HSE06": 162.2, "HSE06": 160.6}, "coverage": "3.80 × (O replaced by 2 Cl) per nm²", "energy_of_the_change_from_the_bare_film_eV": {"for": "each (O replaced by 2 Cl)", "r²SCAN+rVV10": -1.539, "r²SCAN": -1.38, "PBEsol": -1.338, "LDA": -1.577, "one-shot HSE06": -1.382, "HSE06": -1.39, "methods_agree_on_the_sign": "yes"}}, "r²SCAN+rVV10_stress": {"about": "The film's stress beyond its crystal's, as the mean of its two faces. It's positive where a face would shrink, and x is along the cell's first axis.", "surface_stress_N_per_m": {"xx": -0.95, "yy": -0.69, "xy": -0.16}}, "levels_eV": {"the_top's_vacuum_over_the_bottom's": {"r²SCAN+rVV10": 0.0, "r²SCAN": 0.0, "PBEsol": 0.0, "LDA": 0.0, "HSE06": 0.0}, "about_the_edges": "Against the vacuum beside each face. The film's own edges are its last filled and first empty levels, wherever in the film they lie. The crystal's edges are those of the bulk, placed by the mean potential at the middle layers' cations, so they leave out surface states and confinement.", "the_film's_own_edges": {"r²SCAN+rVV10": {"top": {"ionisation_energy": 8.74, "electron_affinity": 4.07}, "bottom": {"ionisation_energy": 8.74, "electron_affinity": 4.08}, "gap": 4.67}, "one-shot HSE06": {"top": {"ionisation_energy": 9.47, "electron_affinity": 3.61}, "bottom": {"ionisation_energy": 9.47, "electron_affinity": 3.61}, "gap": 5.86}, "HSE06": {"top": {"ionisation_energy": 9.46, "electron_affinity": 3.71}, "bottom": {"ionisation_energy": 9.46, "electron_affinity": 3.71}, "gap": 5.75}}, "the_crystal's_edges": {"r²SCAN+rVV10": {"top": {"ionisation_energy": 8.77, "electron_affinity": 4.22}, "bottom": {"ionisation_energy": 8.77, "electron_affinity": 4.22}, "gap": 4.55}, "one-shot HSE06": {"top": {"ionisation_energy": 9.51, "electron_affinity": 3.75}, "bottom": {"ionisation_energy": 9.51, "electron_affinity": 3.75}, "gap": 5.75}, "HSE06": {"top": {"ionisation_energy": 9.51, "electron_affinity": 3.86}, "bottom": {"ionisation_energy": 9.52, "electron_affinity": 3.86}, "gap": 5.66}}, "change_in_the_crystal's_ionisation_energy_from_the_bare_film_as_the_faces'_mean": {"r²SCAN+rVV10": 0.5, "one-shot HSE06": 0.51, "HSE06": 0.49, "methods_agree_on_the_sign": "yes"}}, "r²SCAN+rVV10_structure": {"about": "Coordinations are Hoppe's effective ones, with their weighted bond lengths. An anion's charge is Bader's, with its hydrogens'. A face's anions are those down to 1.2 Å under its outer layer of cations.", "space_group_within_0.05_A": "P-1", "its_cut_leaves_two_like_faces": true, "the_crystal": {"coordination": 6.8, "bond_A": 2.125, "bader_charge_e": 2.65, "anions": ["4 O on 3 cations at 2.08 Å, -1.30 e", "4 O on 4 cations at 2.19 Å, -1.35 e"]}, "layers_of_cations_from_the_top": {"coordination": [5.8, 6.8, 6.8, 6.8, 6.8, 5.8], "bond_A": [2.159, 2.124, 2.125, 2.125, 2.124, 2.159], "bader_charge_e": [2.56, 2.65, 2.65, 2.65, 2.65, 2.56]}, "each_face's_anions_and_any_foreign_ones_inside": {"top": ["1 Cl on 1 cation at 2.34 Å, -0.63 e", "1 Cl on 2 cations at 2.61 Å, -0.67 e", "3 O on 3 cations at 2.07 Å, -1.27 e"], "bottom": ["1 Cl on 1 cation at 2.34 Å, -0.63 e", "1 Cl on 2 cations at 2.61 Å, -0.67 e", "3 O on 3 cations at 2.07 Å, -1.27 e"]}, "cell_A": [[5.087, 0.0, 0.0], [0.849, 5.18, 0.0], [0.0, 0.0, 33.4]], "fractional_positions": {"Cl": "0.5795 0.3411 0.7898; 0.9690 0.7983 0.7308; 0.0299 0.2015 0.2692; 0.4196 0.6587 0.2102", "Hf": "0.6949 0.2338 0.7234; 0.7178 0.7028 0.6614; 0.2875 0.2909 0.6492; 0.2749 0.7935 0.5843; 0.7246 0.2066 0.5709; 0.7213 0.7076 0.5064; 0.2775 0.2922 0.4936; 0.2742 0.7932 0.4291; 0.7239 0.2063 0.4157; 0.7114 0.7089 0.3508; 0.2810 0.2970 0.3386; 0.3040 0.7660 0.2766", "O": "0.4641 0.5103 0.6925; 0.4908 0.0222 0.6899; 0.9546 0.3310 0.6836; 0.0783 0.6698 0.6327; 0.5548 0.9784 0.6166; 0.5618 0.4840 0.6150; 0.0749 0.1677 0.6020; 0.9250 0.8350 0.5533; 0.4456 0.5175 0.5404; 0.4450 0.0174 0.5373; 0.9241 0.3346 0.5239; 0.0748 0.6652 0.4760; 0.5538 0.9824 0.4627; 0.5532 0.4823 0.4595; 0.0738 0.1648 0.4467; 0.9239 0.8320 0.3980; 0.4370 0.5158 0.3849; 0.4440 0.0214 0.3834; 0.9205 0.3299 0.3673; 0.0443 0.6688 0.3164; 0.5081 0.9776 0.3101; 0.5347 0.4894 0.3075"}}, "notes_on_the_results": {"doubts": ["It lies on another cut of the crystal than the one that breaks the fewest bonds, on which it ended higher or left its phase. Its cut leaves part of a rumpled layer on each face, so each of its layers here joins parts of two. Like films may lie on either cut, and a difference between them can be mainly due to that.", "The bare film that its change counts from lies on another cut of the crystal, so that change includes rearranging the film from one cut to the other."]}, "run_times": ["a crystal's r²SCAN+rVV10 relaxation in VASP, with steps from PET-MAD (12 atoms): 473 s on 16 vCPUs (AMD EPYC).", "a search of the faces with the learned potential PET-MAD, 6 runs (36 to 38 atoms): 107 to 227 s each on 16 vCPUs (AMD EPYC, Intel Xeon).", "a film's r²SCAN+rVV10 relaxation in VASP, with steps from PET-MAD, 7 runs (36 to 38 atoms): 463 to 817 s each on 16 vCPUs (AMD EPYC, Intel Xeon).", "relaxations with the learned potential PET-MAD, 5 runs (36 to 38 atoms): 16 to 32 s each on 8 vCPUs (AMD EPYC, Intel Xeon).", "a film's single points in VASP, in r²SCAN+rVV10, r²SCAN, PBEsol and the LDA, with Bader's charges by critic2, 2 runs (36 to 38 atoms): 526 to 605 s each on 16 vCPUs (AMD EPYC, Intel Xeon).", "a film's one-shot HSE06 single point in VASP, after one in r²SCAN+rVV10, 2 runs (36 to 38 atoms): 325 to 623 s each on 16 vCPUs (AMD EPYC, Intel Xeon).", "a film's HSE06 single point in VASP, after one in r²SCAN+rVV10, 2 runs (36 to 38 atoms): 2,075 to 2,394 s each on 32 vCPUs (Intel Xeon).", "a crystal's single points in VASP, in r²SCAN+rVV10, r²SCAN, PBEsol and the LDA, with Bader's charges by critic2 (12 atoms): 205 s on 8 vCPUs (AMD EPYC).", "a crystal's one-shot HSE06 single point in VASP, after one in r²SCAN+rVV10, 2 runs (12 atoms): 109 to 135 s each on 8 vCPUs (AMD EPYC).", "a crystal's HSE06 single point in VASP, after one in r²SCAN+rVV10 (12 atoms): 406 s on 16 vCPUs (Intel Xeon).", "a crystal's single points in VASP, in r²SCAN+rVV10, r²SCAN, PBEsol and the LDA, with Bader's charges by critic2 (12 atoms): 176 s on 16 vCPUs (AMD EPYC).", "a crystal's HSE06 single point in VASP, after one in r²SCAN+rVV10 (12 atoms): 583 s on 32 vCPUs (AMD EPYC).", "a molecule's r²SCAN+rVV10 relaxation in VASP, and its single points in the other functionals, 2 runs (2 to 3 atoms): 239 to 457 s each on 16 vCPUs (AMD EPYC)."]}